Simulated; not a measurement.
{"formula": "LaMg16Al12", "space_group": "I-43m", "property": "relaxed structure and formation energy", "method": {"name": "r²SCAN", "program": "dft", "known_error": "On alloys and other crystals with few anions or none in our tests, it missed measured formation enthalpies by 0.05 eV per atom and volumes by 1.5% on average. Its competing phases and elements may have used any of our builds. Put on one zero, their energies agreed within 0.13 meV per atom in nine of ten, but about one magnetic run in fifty ended in another state."}, "notes": ["A learned potential took the relaxation's first steps, and DFT finished it. No distortion of lower symmetry was looked for, except any that an order of spins or orbitals brings, so the crystal may be unstable against one.", "The hull is built from a list of measured and predicted phases of these elements, in the same method. Most of those were relaxed by a learned potential and then loosely by DFT, which in a few left the potential's cell as it was.", "The states at the Fermi level are averaged over about 0.1 eV.", "A label such as Mg1 counts that element's sites, in the structure's order.", "The formation energy is relative to double hcp La, hcp Mg and fcc Al.", "The relaxed crystal is itself among the listed phases, one from the Materials Project."], "caution": "Some of these results are doubtful; see the notes after them.", "values": {"formation_energy_eV_per_atom": -0.069, "energy_above_hull_meV_per_atom": 11, "cohesive_energy_eV_per_atom": 2.63, "band_gap_eV": 0.0, "states_at_fermi_level_per_eV_per_atom": 0.38, "unenhanced_sommerfeld_coefficient_mJ_per_K2_per_mol_of_atoms": 0.89, "density_g_per_cm3": 2.42, "volume_Å3_per_atom": 20.13, "magnetic_order": "none", "dimensions_of_bonding": 3, "is_polar": false, "nearest_neighbours_Å": {"Al–Al": 2.73, "Mg–Al": 2.83, "Mg–Mg": 3.0, "La–Al": 3.25}, "neighbours": {"La": "12 Al at 3.25 Å and 4 Mg at 3.33 Å", "Mg1": "6 Mg (3 at 3.00 and 3 at 3.51 Å), 9 Al (6 at 3.21 and 3 at 3.39 Å) and 1 La at 3.33 Å", "Mg2": "5 Al (1 at 2.83, 2 at 2.98 and 2 at 3.15 Å) and 8 Mg at 3.00 to 3.51 Å", "Al": "3 Al (1 at 2.73 and 2 at 2.80 Å), 8 Mg at 2.83 to 3.39 Å and 1 La at 3.25 Å [distorted icosahedron]"}, "lowest_mixture_of_other_formulas": [{"formula": "Mg3Al2", "space_group": "P4_132", "share_of_atoms": 0.776, "formation_energy_eV_per_atom": -0.018, "structure_is_from": "OQMD"}, {"formula": "LaAl3", "space_group": "P6_3/mmc", "share_of_atoms": 0.138, "formation_energy_eV_per_atom": -0.481, "structure_is_from": "the Materials Project"}, {"formula": "Mg", "share_of_atoms": 0.086}], "energy_above_that_mixture_meV_per_atom": 11}, "structure": {"cell": {"a": 10.53}, "sites": [["La", "2a", 0, 0, 0], ["Mg", "8c", 0.1825, 0.1825, 0.1825], ["Mg", "24g", 0.1413, 0.1413, 0.4612], ["Al", "24g", 0.0917, 0.0917, 0.7204]], "relaxed_in": "r²SCAN", "before_relaxation": {"source": "a calculated one from the Materials Project", "space_group": "I-43m", "cell": {"a": 10.589}, "sites": [["La", "2a", 0, 0, 0], ["Mg", "8c", 0.1823, 0.1823, 0.1823], ["Mg", "24g", 0.1411, 0.1411, 0.4609], ["Al", "24g", 0.0918, 0.0918, 0.7203]]}}, "notes_on_the_results": {"notes": ["Learned potentials relaxed some other structures of this formula and put them higher, and DFT didn't calculate them, so one may still be lower. The nearest is in space group R3m, and is estimated to lie about 10 meV per atom higher.", "No moments survive from a start with parallel spins."]}, "run_times": {"relaxation_and_ground_state": ["The learned potential PET-MAD, first guess at the structure, which DFT may not use (29 atoms): 15 s on 4 vCPUs (AMD EPYC).", "r²SCAN single point, 2 runs (29 atoms): 20 s (4×4×4 k-mesh, light settings) and 36 s (3×3×3 k-mesh, spin-polarised) on 4 vCPUs (Intel Xeon).", "r²SCAN single point, 2 runs (29 atoms): 9 s (6×6×6 k-mesh) and 11 s (4×4×4 k-mesh, spin-polarised, light settings) on 16 vCPUs (AMD EPYC).", "r²SCAN relaxation (29 atoms, 4×4×4 k-mesh, 4 steps): 12 s on 16 vCPUs (AMD EPYC).", "r²SCAN single point with band energies (29 atoms, 5×5×5 k-mesh, bands at 29 k-points): 14 s on 16 vCPUs (AMD EPYC).", "Together these used 17 vCPU-minutes."]}}